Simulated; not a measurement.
{"formula": "PtVSe5", "space_group": "Cmcm", "property": "band gap", "method": {"name": "HSE06, without phonons or spin–orbit coupling, but for the values that name the coupling", "program": "dft", "known_error": "In our tests HSE06 closed several narrow gaps, of up to 0.3 eV, and an optical one of 0.75 eV. A zero can also be false where the real crystal has a lower symmetry."}, "notes": ["The calculation keeps the crystal's symmetry, so it could miss a gap that needs orbitals or charges to order, or atoms to pair."], "values": {"band_gap_eV": 0.0, "band_gap_with_spin_orbit_eV": 0.0}, "structure": {"cell": {"a": 3.41, "b": 12.367, "c": 14.184}, "sites": [["Pt", "4a", 0, 0, 0], ["V", "4c", 0, 0.4922, 0.25], ["Se", "4c", 0, 0.8426, 0.25], ["Se", "8f", 0, 0.0999, 0.1521], ["Se", "8f", 0, 0.3885, 0.085]], "relaxed_in": "r²SCAN+rVV10", "starting_structure": "a guess, made by putting other elements into a structure that a learned potential had relaxed, and scaling its cell"}, "ground_state": {"method": "r²SCAN+rVV10", "program": "dft", "energy_above_hull_meV_per_atom": 96, "band_gap_eV": 0.0, "band_gap_with_spin_orbit_eV": 0.0, "magnetic_order": "none"}, "notes_on_the_results": {"notes": ["When HSE06 is made self-consistent with spin–orbit coupling, there is still no gap."]}, "run_times": {"this_property": ["HSE06 single point with band energies (14 atoms, 54 k-points, bands at 8 k-points): 76 s on 16 vCPUs (Intel Xeon).", "HSE06 single point (14 atoms, 54 k-points): 19 s on 16 vCPUs (AMD EPYC).", "r²SCAN+SOC single point with band energies (14 atoms, 96 k-points, with a search for the band edges over many further k-points): 50 s on 16 vCPUs (Intel Xeon).", "HSE06+SOC single point with band energies (14 atoms, 54 k-points, bands at 3 k-points): 19 min on 16 vCPUs (Intel Xeon).", "r²SCAN single point (14 atoms, 40 k-points): 12 s on 4 vCPUs (Intel Xeon).", "r²SCAN single point (14 atoms, 324 k-points): 25 s on 16 vCPUs (Intel Xeon).", "r²SCAN single point with band energies (14 atoms, 225 k-points, bands at 147 k-points): 13 s on 16 vCPUs (AMD EPYC).", "Together these used 5.8 vCPU-hours."]}}